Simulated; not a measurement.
{"material": "amorphous Ta₀.₉Be₀.₁O₂.₀₁N₀.₂₂ on monolayer WSe₂", "family": "amorphous insulators on monolayer channels", "design": {"channel": "WSe2", "host": "Ta", "guest": "Be", "share": 0.1, "nitrogen": 0.1}, "what": "one periodic stack of amorphous Ta₀.₉Be₀.₁O₂.₀₁N₀.₂₂ and monolayer WSe₂, with two interfaces", "formula": "Be4Ta35W12H8N9O82Se24", "method": "A stack is periodic, with one perfect trigonal prismatic sheet of 12 formula units between the two faces of a film of the insulator. The film was melted and quenched alone by the learned potential PET-MAD, with every mass set to 25 u, and four hydrogens on each face, which extra anions balance (two H₂O in an oxide). Restraints kept it within 21 Å, the anions apart, and each hydrogen on an anion near its face. That potential, with D3's dispersion, laid the sheet on the film and set the stack's height. Then r²SCAN+rVV10 relaxed its atoms for up to about eight steps at Γ, and r²SCAN at one other k-point lined up the sheet and the film's middle by the potentials at their atoms. The insulator's edges are medians over 6 cells of the glass alone, which PET-MAD quenched and r²SCAN relaxed. They are from PBE0 with 1/ε∞ of exact exchange, in one snapshot of PET-MAD's zero-point and 300 K vibrations. The sheet is cut from the 2H crystal, as r²SCAN+rVV10 relaxes that. Its edges are the free sheet's in HSE06, each moved as spin–orbit coupling moves r²SCAN's. The code is our DFT code, but for the crystal, the spin–orbit shifts and the glass's ε∞, which are VASP's.", "check_against_measurements": {"summary": "This method failed its check, against 20 barriers for holes by photoemission on MoS₂ and WS₂ of one or more layers. A change of insulator was 1.31 eV off (root mean square), where 0.5 was allowed and predicting no change gives 1.28. The values were 1.0 eV off, and the worst, one each of TiO₂ and ZnO, 2.5 eV. Three changes of channel on silica were 0.95 eV off, against 0.57. Six conduction edges by internal photoemission were from 0.4 eV too low to 1.4 eV too high. These figures are from before hydrogen was tethered to the anions in the melt. The channel's gap, which the barrier for electrons subtracts, is unchecked, as are the density, the permittivity and the bonds.", "properties": {}}, "caveats": ["The barriers rest on the dipoles of the film's faces, which the potential and the assumed amount of hydrogen set, and the standard errors leave that out. The potential feels no long-range field, and nothing keeps a film unpolarised. So a stack's barriers are for the film's middle, between faces whose own can differ by 2 eV. An insulator that is grown on a sheet may meet it quite differently, and its screening of the sheet's gap isn't included.", "A stack has a gap if r²SCAN gives it over 0.3 eV at its one k-point. The others are averaged in, and the mean is unsound if they are the majority.", "By our own rule, a cell is partly crystallised if its cations' strongest Bragg peak is over half a perfect crystal's. Glassy ones have 0.15 to 0.4 of it, and some lie between.", "The hybrid's gaps of these glasses can miss those of real films by about 2 eV either way. Silica's is 9.9 eV against a measured 8.9 (Afanas'ev and Stesmans, 2000).", "The quick quench leaves defects in some films, such as molecules of water, or silicon with under four anions."], "this_stack": {"electron_barrier_ev": -0.054, "hole_barrier_ev": 2.966, "r2scan_gap_at_one_k_point_ev": 1.474}, "mean_of_all_stacks": {"electron_barrier_ev": 0.131, "hole_barrier_ev": 2.779, "percent_with_a_gap": 100.0}, "partly_crystallised": false, "strongest_bragg_peak_of_the_cations": 0.247, "closest_pair_across_without_hydrogen": {"atoms": "Se–O", "angstrom": 3.02}, "hydrogens_on_no_anion": 0, "oxygens_with_two_or_more_hydrogens": 1, "quench_ps": 14.1, "structure_from_learned_potential": {"lattice_angstrom": [[11.424, 0.0, 0.0], [-5.712, 9.894, 0.0], [0.0, 0.0, 27.845]], "sites_fractional": [["W", 0.1551, 0.6617, 0.0515], ["Se", 0.8219, 0.3274, 0.991], ["Se", 0.8216, 0.3281, 0.1107], ["W", 0.3218, 0.9944, 0.0512], ["Se", 0.9892, 0.6607, 0.9908], ["Se", 0.9872, 0.6612, 0.1105], ["W", 0.1548, 0.1611, 0.0512], ["Se", 0.822, 0.8283, 0.9904], ["Se", 0.8194, 0.8255, 0.1085], ["W", 0.3214, 0.4952, 0.0512], ["Se", 0.9893, 0.1623, 0.9912], ["Se", 0.9875, 0.1608, 0.1104], ["W", 0.4881, 0.8286, 0.0512], ["Se", 0.1553, 0.496, 0.9919], ["Se", 0.155, 0.4948, 0.1112], ["W", 0.4882, 0.3276, 0.0509], ["Se", 0.1561, 0.9952, 0.9911], ["Se", 0.1537, 0.9936, 0.1106], ["W", 0.6536, 0.66, 0.0497], ["Se", 0.3209, 0.3277, 0.9918], ["Se", 0.3216, 0.3283, 0.1108], ["W", 0.8216, 0.9949, 0.0504], ["Se", 0.4868, 0.6622, 0.9912], ["Se", 0.4892, 0.6616, 0.1104], ["W", 0.6548, 0.1613, 0.0509], ["Se", 0.3215, 0.8279, 0.9915], ["Se", 0.3219, 0.8283, 0.1113], ["W", 0.8216, 0.4941, 0.0505], ["Se", 0.488, 0.1609, 0.9912], ["Se", 0.4886, 0.1615, 0.1109], ["W", 0.9886, 0.8274, 0.0502], ["Se", 0.6544, 0.493, 0.9905], ["Se", 0.6551, 0.4952, 0.11], ["W", 0.9886, 0.3287, 0.0511], ["Se", 0.6547, 0.9948, 0.991], ["Se", 0.6561, 0.9951, 0.1107], ["O", 0.4265, 0.339, 0.5528], ["Be", 0.3854, 0.2031, 0.7057], ["Ta", 0.2333, 0.9934, 0.4474], ["O", 0.0747, 0.5561, 0.8338], ["O", 0.7036, 0.4215, 0.5711], ["Ta", 0.3585, 0.8041, 0.5221], ["Ta", 0.6093, 0.4275, 0.5184], ["Ta", 0.7524, 0.159, 0.7947], ["Ta", 0.2429, 0.5916, 0.3205], ["Ta", 0.7281, 0.5953, 0.8159], ["O", 0.7145, 0.8509, 0.2807], ["O", 0.4117, 0.972, 0.6851], ["O", 0.9948, 0.6174, 0.5111], ["O", 0.5068, 0.7621, 0.5338], ["O", 0.7889, 0.0645, 0.6178], ["O", 0.4038, 0.5716, 0.3585], ["O", 0.1283, 0.2518, 0.8036], ["O", 0.5428, 0.279, 0.4788], ["Ta", 0.9064, 0.82, 0.7252], ["O", 0.9174, 0.8268, 0.5035], ["O", 0.6925, 0.2989, 0.8031], ["O", 0.5398, 0.0271, 0.7698], ["O", 0.6357, 0.0822, 0.8579], ["O", 0.6324, 0.7924, 0.6098], ["Be", 0.2234, 0.9017, 0.5982], ["O", 0.3431, 0.9207, 0.4807], ["N", 0.9135, 0.3002, 0.8236], ["N", 0.5983, 0.1092, 0.2932], ["O", 0.0519, 0.2274, 0.5105], ["O", 0.4089, 0.0978, 0.4104], ["O", 0.1714, 0.0575, 0.3962], ["O", 0.1452, 0.4449, 0.3662], ["O", 0.9843, 0.4778, 0.7443], ["O", 0.8452, 0.5677, 0.8558], ["Ta", 0.9232, 0.6994, 0.4665], ["Be", 0.5026, 0.1702, 0.309], ["Ta", 0.8981, 0.3768, 0.3901], ["O", 0.9364, 0.9814, 0.3377], ["O", 0.486, 0.8137, 0.8287], ["O", 0.911, 0.0179, 0.4436], ["O", 0.2554, 0.6232, 0.494], ["N", 0.1559, 0.255, 0.6109], ["O", 0.0939, 0.0677, 0.2677], ["O", 0.7516, 0.9914, 0.7884], ["Ta", 0.6599, 0.9432, 0.5716], ["O", 0.4479, 0.3816, 0.4073], ["O", 0.7816, 0.9858, 0.5223], ["O", 0.9003, 0.9277, 0.2038], ["O", 0.5146, 0.9698, 0.559], ["O", 0.9157, 0.6457, 0.5988], ["O", 0.616, 0.6784, 0.8454], ["O", 0.2604, 0.7472, 0.737], ["O", 0.2502, 0.5113, 0.6827], ["Ta", 0.1207, 0.4034, 0.8316], ["O", 0.6055, 0.5809, 0.3045], ["Ta", 0.5704, 0.7208, 0.3181], ["O", 0.1476, 0.8417, 0.6455], ["O", 0.1545, 0.0511, 0.4945], ["Ta", 0.2284, 0.8815, 0.7035], ["O", 0.9726, 0.2826, 0.6525], ["Ta", 0.1844, 0.0676, 0.3253], ["N", 0.7719, 0.7554, 0.7761], ["O", 0.2439, 0.3951, 0.4515], ["O", 0.3954, 0.264, 0.6559], ["Ta", 0.6259, 0.8015, 0.7901], ["N", 0.0839, 0.454, 0.5608], ["O", 0.4238, 0.7291, 0.2923], ["O", 0.0148, 0.9837, 0.7681], ["Ta", 0.3086, 0.2221, 0.5984], ["O", 0.274, 0.5243, 0.7915], ["O", 0.2207, 0.4732, 0.2687], ["O", 0.2301, 0.2591, 0.3422], ["O", 0.4121, 0.1167, 0.8273], ["O", 0.3477, 0.1033, 0.3036], ["Ta", 0.9009, 0.4697, 0.8081], ["O", 0.5954, 0.5481, 0.619], ["Ta", 0.5197, 0.6264, 0.5764], ["O", 0.2463, 0.0558, 0.7191], ["Ta", 0.9042, 0.38, 0.6888], ["O", 0.7289, 0.3229, 0.4125], ["Ta", 0.967, 0.1013, 0.6381], ["O", 0.7947, 0.2178, 0.7281], ["Ta", 0.1533, 0.1537, 0.7541], ["O", 0.8066, 0.6693, 0.6818], ["O", 0.5568, 0.4331, 0.8211], ["O", 0.5224, 0.2117, 0.7251], ["O", 0.8649, 0.3812, 0.3199], ["O", 0.3382, 0.5316, 0.593], ["O", 0.3019, 0.8727, 0.8697], ["O", 0.1107, 0.8714, 0.3304], ["O", 0.0382, 0.5219, 0.6429], ["O", 0.4359, 0.4993, 0.8962], ["O", 0.8501, 0.7536, 0.4075], ["O", 0.7958, 0.5338, 0.7671], ["O", 0.0488, 0.7893, 0.7367], ["O", 0.5639, 0.2986, 0.3401], ["Be", 0.5114, 0.0708, 0.7201], ["O", 0.9582, 0.5687, 0.3923], ["Ta", 0.5371, 0.2777, 0.4064], ["O", 0.7506, 0.5377, 0.4732], ["Ta", 0.7897, 0.1976, 0.3059], ["Ta", 0.5073, 0.2656, 0.7897], ["Ta", 0.9008, 0.9977, 0.2661], ["O", 0.1743, 0.4046, 0.8908], ["O", 0.9147, 0.9447, 0.6765], ["N", 0.1045, 0.8102, 0.4325], ["Ta", 0.9788, 0.039, 0.5112], ["N", 0.2269, 0.773, 0.5711], ["Ta", 0.0529, 0.6097, 0.5736], ["N", 0.5166, 0.727, 0.7359], ["Ta", 0.4669, 0.9672, 0.834], ["Ta", 0.8376, 0.9018, 0.3928], ["O", 0.3596, 0.276, 0.7562], ["Ta", 0.1269, 0.4239, 0.4928], ["Ta", 0.2958, 0.3987, 0.3864], ["O", 0.6515, 0.8237, 0.3758], ["O", 0.9886, 0.3912, 0.4518], ["O", 0.0867, 0.1869, 0.7007], ["O", 0.1036, 0.6269, 0.3072], ["Ta", 0.7544, 0.5422, 0.6317], ["N", 0.8821, 0.1486, 0.2604], ["Ta", 0.3259, 0.6275, 0.7355], ["O", 0.7612, 0.4013, 0.6667], ["O", 0.2676, 0.0473, 0.5862], ["O", 0.5799, 0.5814, 0.5211], ["O", 0.8421, 0.1846, 0.3697], ["Ta", 0.1564, 0.4238, 0.6212], ["O", 0.9802, 0.0185, 0.5803], ["O", 0.2734, 0.7368, 0.3731], ["Ta", 0.1109, 0.7318, 0.3659], ["H", 0.9841, 0.9423, 0.1903], ["H", 0.58, 0.4899, 0.3144], ["H", 0.5472, 0.0178, 0.2768], ["H", 0.1555, 0.3785, 0.2661], ["H", 0.5334, 0.6182, 0.8662], ["H", 0.4417, 0.43, 0.8782], ["H", 0.338, 0.4693, 0.8971], ["H", 0.2421, 0.7759, 0.8702]]}, "structure_after_r2scan": {"lattice_angstrom": [[11.424, 0.0, 0.0], [-5.712, 9.894, 0.0], [0.0, 0.0, 27.845]], "sites_fractional": [["W", 0.1238, 0.649, 0.0487], ["Se", 0.7914, 0.3156, 0.9873], ["Se", 0.791, 0.3159, 0.1074], ["W", 0.2912, 0.9824, 0.0479], ["Se", 0.9588, 0.6489, 0.9876], ["Se", 0.9561, 0.6489, 0.1078], ["W", 0.1236, 0.1488, 0.0475], ["Se", 0.7908, 0.8154, 0.9867], ["Se", 0.7882, 0.8134, 0.1061], ["W", 0.2905, 0.4824, 0.0476], ["Se", 0.9581, 0.1498, 0.9872], ["Se", 0.957, 0.1488, 0.1074], ["W", 0.4581, 0.8162, 0.0482], ["Se", 0.1239, 0.4841, 0.9883], ["Se", 0.1241, 0.4815, 0.1081], ["W", 0.4577, 0.3152, 0.0472], ["Se", 0.1248, 0.9823, 0.9876], ["Se", 0.1233, 0.9818, 0.1074], ["W", 0.6231, 0.6478, 0.0465], ["Se", 0.2901, 0.315, 0.9878], ["Se", 0.2911, 0.3154, 0.1074], ["W", 0.7911, 0.9825, 0.047], ["Se", 0.4561, 0.6505, 0.9878], ["Se", 0.4582, 0.6484, 0.1075], ["W", 0.6245, 0.149, 0.0474], ["Se", 0.2904, 0.8147, 0.9888], ["Se", 0.2915, 0.8163, 0.1084], ["W", 0.7911, 0.4824, 0.0473], ["Se", 0.4572, 0.1478, 0.9873], ["Se", 0.4584, 0.1496, 0.1075], ["W", 0.9571, 0.815, 0.0471], ["Se", 0.6246, 0.4813, 0.9869], ["Se", 0.624, 0.4824, 0.107], ["W", 0.9578, 0.3158, 0.0476], ["Se", 0.6235, 0.9818, 0.9874], ["Se", 0.626, 0.9833, 0.1077], ["O", 0.4363, 0.3453, 0.555], ["Be", 0.3948, 0.2059, 0.7069], ["Ta", 0.2399, 0.9989, 0.4487], ["O", 0.0844, 0.5582, 0.8318], ["O", 0.7179, 0.4279, 0.5704], ["Ta", 0.3659, 0.8083, 0.5219], ["Ta", 0.6179, 0.4311, 0.519], ["Ta", 0.7604, 0.1589, 0.7955], ["Ta", 0.2547, 0.5972, 0.322], ["Ta", 0.7367, 0.5982, 0.8181], ["O", 0.7249, 0.8598, 0.2821], ["O", 0.4219, 0.9732, 0.6863], ["O", 0.9993, 0.6173, 0.5111], ["O", 0.5122, 0.7628, 0.534], ["O", 0.7947, 0.0646, 0.6186], ["O", 0.4152, 0.5748, 0.3585], ["O", 0.1361, 0.2535, 0.8037], ["O", 0.5467, 0.2786, 0.4811], ["Ta", 0.9162, 0.8227, 0.7266], ["O", 0.9243, 0.8268, 0.5028], ["O", 0.7025, 0.3012, 0.8029], ["O", 0.5493, 0.0308, 0.771], ["O", 0.6479, 0.0869, 0.8582], ["O", 0.6336, 0.7918, 0.6109], ["Be", 0.2325, 0.9039, 0.5995], ["O", 0.3523, 0.9264, 0.4807], ["N", 0.9222, 0.3037, 0.8229], ["N", 0.6067, 0.114, 0.2937], ["O", 0.0569, 0.2278, 0.5117], ["O", 0.4122, 0.1056, 0.411], ["O", 0.1685, 0.0546, 0.3983], ["O", 0.1589, 0.4509, 0.3693], ["O", 0.9888, 0.4781, 0.7429], ["O", 0.8562, 0.5698, 0.8558], ["Ta", 0.9301, 0.6999, 0.4655], ["Be", 0.5103, 0.1729, 0.311], ["Ta", 0.9024, 0.3789, 0.3922], ["O", 0.947, 0.9865, 0.3377], ["O", 0.4972, 0.8189, 0.8294], ["O", 0.9189, 0.0215, 0.4446], ["O", 0.2602, 0.6259, 0.4944], ["N", 0.1617, 0.2567, 0.6117], ["O", 0.1035, 0.0696, 0.2686], ["O", 0.7617, 0.9935, 0.7886], ["Ta", 0.6638, 0.9428, 0.5727], ["O", 0.4621, 0.3936, 0.4093], ["O", 0.7869, 0.9827, 0.5239], ["O", 0.9056, 0.9471, 0.2019], ["O", 0.5182, 0.97, 0.56], ["O", 0.9261, 0.6539, 0.5993], ["O", 0.6235, 0.6801, 0.8459], ["O", 0.2717, 0.7526, 0.7407], ["O", 0.2579, 0.5191, 0.6823], ["Ta", 0.129, 0.4058, 0.8318], ["O", 0.6244, 0.5932, 0.3064], ["Ta", 0.5819, 0.7288, 0.3194], ["O", 0.1586, 0.8411, 0.6469], ["O", 0.1621, 0.0562, 0.4966], ["Ta", 0.2388, 0.8835, 0.705], ["O", 0.9803, 0.2829, 0.6536], ["Ta", 0.1903, 0.0704, 0.327], ["N", 0.7814, 0.758, 0.7774], ["O", 0.255, 0.3973, 0.4544], ["O", 0.4, 0.2667, 0.6571], ["Ta", 0.6336, 0.8033, 0.7913], ["N", 0.0901, 0.4558, 0.5614], ["O", 0.4328, 0.7343, 0.2939], ["O", 0.0239, 0.9863, 0.7684], ["Ta", 0.315, 0.2245, 0.5995], ["O", 0.2832, 0.5252, 0.7912], ["O", 0.2247, 0.4751, 0.2714], ["O", 0.2391, 0.2615, 0.3458], ["O", 0.4234, 0.1214, 0.8277], ["O", 0.3556, 0.11, 0.3061], ["Ta", 0.909, 0.4718, 0.8079], ["O", 0.6064, 0.5533, 0.6188], ["Ta", 0.5248, 0.6263, 0.5761], ["O", 0.2568, 0.0572, 0.7208], ["Ta", 0.9052, 0.3772, 0.6887], ["O", 0.7358, 0.3262, 0.4158], ["Ta", 0.9728, 0.1014, 0.639], ["O", 0.7988, 0.2166, 0.7278], ["Ta", 0.1629, 0.1563, 0.7546], ["O", 0.8181, 0.6717, 0.6826], ["O", 0.5663, 0.4347, 0.8225], ["O", 0.5319, 0.2144, 0.7252], ["O", 0.8739, 0.3892, 0.3225], ["O", 0.343, 0.5292, 0.5927], ["O", 0.3227, 0.8844, 0.8761], ["O", 0.1228, 0.8749, 0.3328], ["O", 0.0406, 0.52, 0.642], ["O", 0.4425, 0.4999, 0.8949], ["O", 0.8604, 0.758, 0.4069], ["O", 0.8006, 0.5352, 0.7681], ["O", 0.0583, 0.7915, 0.7381], ["O", 0.5752, 0.3013, 0.3424], ["Be", 0.5232, 0.0742, 0.7208], ["O", 0.965, 0.573, 0.3959], ["Ta", 0.5446, 0.2849, 0.4083], ["O", 0.7551, 0.5385, 0.4721], ["Ta", 0.7981, 0.2059, 0.3065], ["Ta", 0.5177, 0.2696, 0.7899], ["Ta", 0.9112, 0.0052, 0.2655], ["O", 0.1816, 0.4079, 0.8909], ["O", 0.9203, 0.9455, 0.6777], ["N", 0.1142, 0.8141, 0.4339], ["Ta", 0.9844, 0.0401, 0.5121], ["N", 0.2327, 0.776, 0.5706], ["Ta", 0.059, 0.6128, 0.5734], ["N", 0.5253, 0.7281, 0.7369], ["Ta", 0.4766, 0.9719, 0.8359], ["Ta", 0.8486, 0.9072, 0.3931], ["O", 0.3694, 0.2794, 0.7567], ["Ta", 0.1347, 0.4258, 0.4938], ["Ta", 0.3043, 0.4044, 0.3884], ["O", 0.6618, 0.8296, 0.3773], ["O", 0.9964, 0.3915, 0.4528], ["O", 0.0959, 0.1866, 0.7007], ["O", 0.1118, 0.6288, 0.3096], ["Ta", 0.7643, 0.5466, 0.632], ["N", 0.8974, 0.1601, 0.2639], ["Ta", 0.3342, 0.6307, 0.7362], ["O", 0.764, 0.4015, 0.6665], ["O", 0.2737, 0.0494, 0.5881], ["O", 0.5878, 0.585, 0.5206], ["O", 0.8466, 0.1894, 0.3707], ["Ta", 0.1618, 0.4265, 0.622], ["O", 0.987, 0.0184, 0.5813], ["O", 0.2817, 0.7376, 0.3756], ["Ta", 0.1195, 0.7334, 0.368], ["H", 0.9745, 0.9397, 0.1845], ["H", 0.5905, 0.4992, 0.3145], ["H", 0.5608, 0.0281, 0.2736], ["H", 0.1561, 0.3857, 0.2621], ["H", 0.5394, 0.616, 0.8664], ["H", 0.4444, 0.426, 0.8788], ["H", 0.3454, 0.4722, 0.897], ["H", 0.252, 0.7917, 0.8795]]}, "definitions": "The barrier for holes is the channel's valence edge less the insulator's, and that for electrons is the insulator's conduction edge less the channel's. By our own rule, the glass's valence edge passes over one filled level for every 20 anions, which in oxides usually puts it 0.2 to 0.7 eV under the highest, and with nitrogen can put it further. Its conduction edge passes over up to as many empty levels that are spread over fewer than ten atoms.", "run_times": ["r²SCAN and HSE06 on the channel in our DFT code, 2 runs (3 to 12 atoms): 24 to 45 s each on 16 vCPUs (AMD EPYC, Intel Xeon).", "melt, quench and vibrations of the glass with PET-MAD, 6 runs (97 atoms): 979 to 2,559 s each on 4 vCPUs (AMD EPYC, Intel Xeon).", "r²SCAN relaxation of the glass in our DFT code, 6 runs (97 atoms): 176 to 738 s each on 16 vCPUs (AMD EPYC, Intel Xeon).", "levels of the glass in our DFT code, once with HSE06 and twice with dielectric-dependent PBE0, 6 runs (97 atoms): 195 to 451 s each on 16 vCPUs (AMD EPYC).", "melt and quench of the film with PET-MAD, 16 runs (138 atoms): 1,253 to 2,501 s each on 4 vCPUs (AMD EPYC, Intel Xeon).", "relaxation of the sheet on the film with PET-MAD and D3, 16 runs (174 atoms): 424 to 708 s each on 4 vCPUs (AMD EPYC, Intel Xeon).", "r²SCAN+rVV10 relaxation of the stack in our DFT code, 16 runs (174 atoms): 92 to 639 s each on 16 vCPUs (AMD EPYC, Intel Xeon)."]}